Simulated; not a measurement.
{"material": "amorphous B₀.₆Sc₀.₄O₁.₅ on GaN", "family": "amorphous insulators on GaN and silicon carbide", "design": {"channel": "GaN", "host": "B", "guest": "Sc", "share": 0.4, "nitrogen": 0}, "what": "one cell of amorphous B₀.₆Sc₀.₄O₁.₅", "formula": "Sc19B29O72", "method": "Quenched from the melt with the learned potential PET-MAD, which also gave the vibrations, and relaxed with its cell in r²SCAN (our DFT code). The gap with vibrations is from one snapshot, so its difference from the gap at rest is noisy. A gap is at Γ. It passes over one filled level for every 20 anions, and up to as many empty ones that are spread over fewer than ten atoms. The optical permittivity is from r²SCAN in VASP.", "check_against_measurements": {"summary": "Barriers for holes were compared with 18 photoemission values from three groups, mostly of simple oxides on GaN. A change of insulator within one group's values was 0.63 eV off, against 1.03 eV for predicting no change, but among the metal oxides alone it was hardly better than predicting no change. Barriers for electrons failed the same check (1.6 eV off, no better than no change), and oxynitrides, the interface's own dipole and the other properties are unchecked.", "properties": {"barrier for holes": {"bar": "missed, with an error in a change of 0.63 eV, where 0.5 was allowed and predicting no change gives 1.03", "least_change_taken_as_resolved": "0.65 eV"}}, "failed": {"barrier for electrons": "an error in a change of 1.63 eV, against a bar of 0.50 and 1.60 for predicting no change"}}, "known_limit": "Against 12 measured cases on GaN and SiC, ten of this method's conduction edges were within about 0.8 eV, as often high as low. MgO's was about 3 eV too low, and that of an oxide of Al and Ti 1.5 eV too high. So a change in the barrier for electrons between insulators was no better than predicting none.", "caveats": ["By our own rule, a cell is partly crystallised if its cations' strongest Bragg peak is over half a perfect crystal's. Glassy ones have 0.15 to 0.4 of it, and some lie between.", "The hybrid's gaps of these glasses can miss those of real films by about 2 eV either way. Silica's is 9.9 eV against a measured 8.9 (Afanas'ev and Stesmans, 2000), and MgO's barriers on GaN are 2.3 eV for holes and 0.1 for electrons, against a measured 1.2 and 2.8 (Supardan and colleagues, 2019)."], "quench_ps": 14.1, "partly_crystallised": false, "density_g_cm3": 2.284, "optical_permittivity_zz": 2.662, "gap_ev": {"r2scan": 4.874, "hse06": 6.228, "dielectric_dependent_pbe0": 8.232, "dielectric_dependent_pbe0_with_vibrations": 7.964}, "cations": {"B": {"anions_around": 3.0, "median_bond_angstrom": 1.368}, "Sc": {"anions_around": 5.737, "median_bond_angstrom": 2.114}}, "largest_force_left_ev_angstrom": 0.034, "structure_from_learned_potential": {"lattice_angstrom": [[11.917, 0.0, 0.0], [0.0, 11.917, 0.0], [0.0, 0.0, 11.917]], "sites_fractional": [["O", 0.5658, 0.5523, 0.7813], ["O", 0.5809, 0.0528, 0.1965], ["O", 0.6993, 0.8652, 0.3484], ["O", 0.0366, 0.2898, 0.5589], ["O", 0.0751, 0.2964, 0.7566], ["B", 0.2947, 0.5958, 0.5705], ["B", 0.5397, 0.2285, 0.4292], ["O", 0.9966, 0.5175, 0.1495], ["O", 0.2081, 0.574, 0.2388], ["Sc", 0.0813, 0.6736, 0.6827], ["O", 0.0276, 0.128, 0.8402], ["O", 0.7203, 0.6551, 0.6947], ["B", 0.5569, 0.849, 0.696], ["O", 0.2763, 0.9128, 0.0194], ["B", 0.3773, 0.894, 0.7804], ["O", 0.1106, 0.7304, 0.1075], ["B", 0.0006, 0.3115, 0.6628], ["O", 0.7655, 0.1702, 0.8661], ["O", 0.2316, 0.6966, 0.5637], ["B", 0.0955, 0.1802, 0.7648], ["B", 0.8117, 0.3835, 0.0479], ["Sc", 0.1101, 0.1454, 0.5276], ["B", 0.6145, 0.6465, 0.7376], ["B", 0.5124, 0.4993, 0.1569], ["B", 0.0431, 0.0702, 0.3271], ["O", 0.4739, 0.9215, 0.7235], ["O", 0.5849, 0.4625, 0.236], ["O", 0.3145, 0.3562, 0.3229], ["B", 0.7728, 0.1427, 0.9748], ["O", 0.6601, 0.3966, 0.6914], ["Sc", 0.6271, 0.8212, 0.0317], ["O", 0.154, 0.1164, 0.6901], ["O", 0.798, 0.4288, 0.4771], ["Sc", 0.2743, 0.6569, 0.1122], ["O", 0.804, 0.15, 0.5517], ["B", 0.187, 0.6236, 0.8656], ["Sc", 0.9234, 0.1899, 0.1789], ["O", 0.5427, 0.736, 0.7386], ["O", 0.9896, 0.0315, 0.2326], ["O", 0.6165, 0.306, 0.4631], ["B", 0.6686, 0.8365, 0.2412], ["B", 0.615, 0.4396, 0.7822], ["Sc", 0.0551, 0.6422, 0.2411], ["Sc", 0.7539, 0.306, 0.5845], ["O", 0.3211, 0.9789, 0.8345], ["Sc", 0.0415, 0.7982, 0.9737], ["O", 0.3336, 0.7889, 0.7838], ["O", 0.8926, 0.3311, 0.6947], ["O", 0.7742, 0.1097, 0.2214], ["O", 0.6061, 0.3885, 0.8834], ["B", 0.8707, 0.0634, 0.5345], ["O", 0.0569, 0.5515, 0.5573], ["Sc", 0.4378, 0.8142, 0.311], ["B", 0.2196, 0.7285, 0.4478], ["Sc", 0.8386, 0.954, 0.2806], ["O", 0.5265, 0.749, 0.4519], ["O", 0.8619, 0.9843, 0.4483], ["O", 0.3867, 0.5819, 0.6285], ["O", 0.7239, 0.8838, 0.9074], ["O", 0.0961, 0.0091, 0.4083], ["B", 0.534, 0.0528, 0.3035], ["B", 0.3729, 0.8603, 0.0576], ["O", 0.4183, 0.5641, 0.1829], ["Sc", 0.6928, 0.7923, 0.5005], ["O", 0.6828, 0.1093, 0.0407], ["O", 0.7399, 0.8754, 0.1583], ["O", 0.1178, 0.7603, 0.412], ["O", 0.9327, 0.8091, 0.3068], ["O", 0.9248, 0.9059, 0.8671], ["O", 0.2136, 0.5839, 0.7614], ["Sc", 0.8858, 0.5601, 0.5139], ["O", 0.247, 0.5109, 0.4993], ["O", 0.3127, 0.712, 0.3821], ["O", 0.6441, 0.8734, 0.6312], ["B", 0.7852, 0.6694, 0.9483], ["B", 0.5558, 0.6389, 0.4467], ["O", 0.054, 0.3215, 0.1702], ["O", 0.6711, 0.6184, 0.4613], ["B", 0.8982, 0.7262, 0.3759], ["O", 0.0882, 0.4546, 0.3906], ["O", 0.8175, 0.6012, 0.8606], ["O", 0.9127, 0.6162, 0.3508], ["O", 0.0308, 0.1846, 0.3447], ["O", 0.8749, 0.3888, 0.9561], ["B", 0.6803, 0.094, 0.1543], ["B", 0.3299, 0.2738, 0.4045], ["O", 0.4925, 0.5478, 0.4207], ["Sc", 0.3413, 0.5294, 0.3327], ["B", 0.9779, 0.4091, 0.1549], ["B", 0.8312, 0.858, 0.9107], ["B", 0.1285, 0.5033, 0.4838], ["O", 0.4681, 0.8519, 0.999], ["O", 0.5733, 0.1352, 0.3743], ["O", 0.3543, 0.801, 0.1571], ["Sc", 0.9048, 0.2584, 0.8603], ["B", 0.8198, 0.6233, 0.7491], ["O", 0.2326, 0.2212, 0.4345], ["O", 0.6991, 0.3894, 0.0581], ["B", 0.6093, 0.4185, 0.9938], ["O", 0.8659, 0.7563, 0.9732], ["O", 0.6864, 0.667, 0.9983], ["O", 0.0842, 0.6773, 0.8679], ["O", 0.2702, 0.6201, 0.9445], ["O", 0.4583, 0.9743, 0.3315], ["B", 0.2463, 0.9364, 0.9108], ["Sc", 0.0334, 0.9735, 0.7547], ["O", 0.8785, 0.1618, 0.0245], ["O", 0.8663, 0.3637, 0.1532], ["O", 0.5749, 0.7816, 0.2103], ["Sc", 0.0072, 0.8804, 0.4886], ["O", 0.4283, 0.2469, 0.452], ["O", 0.9111, 0.617, 0.6837], ["Sc", 0.6449, 0.4562, 0.3886], ["Sc", 0.1389, 0.3195, 0.318], ["Sc", 0.3859, 0.6362, 0.7845], ["O", 0.0519, 0.8354, 0.647], ["O", 0.9696, 0.0399, 0.5975], ["O", 0.5199, 0.4701, 0.0438], ["O", 0.1373, 0.9149, 0.8842], ["O", 0.8672, 0.7492, 0.4873]]}, "structure_after_r2scan": {"lattice_angstrom": [[11.948, 0.031, -0.118], [0.031, 11.8, 0.03], [-0.118, 0.03, 11.961]], "sites_fractional": [["O", 0.5568, 0.5259, 0.7949], ["O", 0.5777, 0.0556, 0.1836], ["O", 0.693, 0.8762, 0.3421], ["O", 0.0151, 0.2972, 0.5599], ["O", 0.0614, 0.3084, 0.7559], ["B", 0.2978, 0.6024, 0.5708], ["B", 0.5315, 0.23, 0.4228], ["O", 0.9851, 0.529, 0.1425], ["O", 0.2014, 0.5712, 0.2392], ["Sc", 0.0844, 0.6781, 0.6814], ["O", 0.024, 0.1363, 0.8395], ["O", 0.7279, 0.6019, 0.7263], ["B", 0.5845, 0.8242, 0.7174], ["O", 0.2792, 0.8922, 0.9982], ["B", 0.4027, 0.8855, 0.7816], ["O", 0.1152, 0.7351, 0.1066], ["B", 0.9837, 0.3205, 0.6636], ["O", 0.769, 0.1662, 0.8598], ["O", 0.2352, 0.704, 0.561], ["B", 0.0874, 0.1916, 0.764], ["B", 0.7948, 0.3825, 0.0496], ["Sc", 0.0997, 0.1589, 0.5263], ["B", 0.6238, 0.6148, 0.7645], ["B", 0.5056, 0.4941, 0.1602], ["B", 0.0389, 0.078, 0.3261], ["O", 0.5064, 0.9049, 0.7375], ["O", 0.582, 0.4629, 0.239], ["O", 0.3157, 0.359, 0.3251], ["B", 0.7734, 0.1415, 0.9692], ["O", 0.6337, 0.3629, 0.7022], ["Sc", 0.636, 0.8132, 0.026], ["O", 0.1463, 0.1307, 0.6886], ["O", 0.7866, 0.4319, 0.4875], ["Sc", 0.2707, 0.6526, 0.1111], ["O", 0.7901, 0.1467, 0.5504], ["B", 0.1947, 0.6272, 0.8619], ["Sc", 0.9165, 0.1979, 0.1797], ["O", 0.5662, 0.7162, 0.7707], ["O", 0.984, 0.0364, 0.2332], ["O", 0.6048, 0.3095, 0.4619], ["B", 0.6647, 0.8399, 0.2367], ["B", 0.5936, 0.4071, 0.7935], ["Sc", 0.0508, 0.6492, 0.2365], ["Sc", 0.7383, 0.3021, 0.5893], ["O", 0.3432, 0.9745, 0.8256], ["Sc", 0.0624, 0.8141, 0.9691], ["O", 0.3518, 0.783, 0.779], ["O", 0.8767, 0.3391, 0.6972], ["O", 0.7699, 0.1121, 0.2152], ["O", 0.5799, 0.3558, 0.8943], ["B", 0.8627, 0.0643, 0.5322], ["O", 0.0601, 0.5555, 0.5564], ["Sc", 0.4371, 0.8181, 0.3038], ["B", 0.2198, 0.7352, 0.4454], ["Sc", 0.8353, 0.9553, 0.2768], ["O", 0.5271, 0.7616, 0.4489], ["O", 0.8558, 0.9832, 0.4471], ["O", 0.3911, 0.5874, 0.6283], ["O", 0.7365, 0.8844, 0.911], ["O", 0.0896, 0.0181, 0.4105], ["B", 0.5303, 0.0595, 0.2886], ["B", 0.3777, 0.8476, 0.0463], ["O", 0.413, 0.561, 0.185], ["Sc", 0.696, 0.8019, 0.4947], ["O", 0.6844, 0.1044, 0.0311], ["O", 0.7374, 0.8761, 0.1551], ["O", 0.1169, 0.7674, 0.4106], ["O", 0.9281, 0.8065, 0.3043], ["O", 0.9349, 0.9127, 0.87], ["O", 0.2177, 0.5835, 0.7591], ["Sc", 0.8859, 0.5583, 0.5181], ["O", 0.2495, 0.5164, 0.5003], ["O", 0.3099, 0.7181, 0.3778], ["O", 0.67, 0.8374, 0.6487], ["B", 0.8166, 0.6777, 0.9594], ["B", 0.5555, 0.65, 0.4479], ["O", 0.0456, 0.3321, 0.1633], ["O", 0.6702, 0.6282, 0.4653], ["B", 0.8983, 0.723, 0.376], ["O", 0.0911, 0.4508, 0.3952], ["O", 0.8652, 0.621, 0.8729], ["O", 0.9156, 0.612, 0.3543], ["O", 0.0288, 0.1948, 0.3382], ["O", 0.8498, 0.3956, 0.9548], ["B", 0.678, 0.0943, 0.1445], ["B", 0.3248, 0.2754, 0.408], ["O", 0.4917, 0.5587, 0.4205], ["Sc", 0.3388, 0.5342, 0.3349], ["B", 0.9679, 0.4192, 0.1492], ["B", 0.8451, 0.8653, 0.9199], ["B", 0.1313, 0.5052, 0.4853], ["O", 0.4745, 0.8403, 0.9932], ["O", 0.568, 0.1468, 0.3552], ["O", 0.3568, 0.7969, 0.1491], ["Sc", 0.8989, 0.2665, 0.8625], ["B", 0.8372, 0.6129, 0.7633], ["O", 0.2239, 0.2323, 0.4379], ["O", 0.6835, 0.3688, 0.0638], ["B", 0.5904, 0.3954, 0.0011], ["O", 0.8859, 0.7724, 0.9931], ["O", 0.714, 0.6642, 0.9975], ["O", 0.0977, 0.6909, 0.8633], ["O", 0.2763, 0.6179, 0.9433], ["O", 0.4552, 0.9808, 0.3178], ["B", 0.2597, 0.9338, 0.891], ["Sc", 0.0308, 0.9826, 0.7488], ["O", 0.8763, 0.1686, 0.0236], ["O", 0.8571, 0.3724, 0.1521], ["O", 0.5748, 0.7791, 0.2065], ["Sc", 0.0056, 0.8832, 0.4866], ["O", 0.4212, 0.236, 0.4522], ["O", 0.9162, 0.6167, 0.684], ["Sc", 0.6397, 0.4616, 0.393], ["Sc", 0.1414, 0.3278, 0.307], ["Sc", 0.393, 0.6262, 0.7876], ["O", 0.0503, 0.8407, 0.6437], ["O", 0.9635, 0.0476, 0.5943], ["O", 0.5074, 0.4578, 0.0489], ["O", 0.1498, 0.9284, 0.8614], ["O", 0.8677, 0.749, 0.4855]]}, "run_times": ["r²SCAN and HSE06 on the channel's crystal in our DFT code (4 atoms): 11 s on 16 vCPUs (Intel Xeon).", "melt, quench and vibrations of the glass with PET-MAD, 6 runs (120 atoms): 2,357 to 3,299 s each on 4 vCPUs (AMD EPYC).", "r²SCAN relaxation of the glass in our DFT code, 6 runs (120 atoms): 150 to 556 s each on 16 vCPUs (AMD EPYC).", "levels of the glass in our DFT code, once with HSE06 and twice with dielectric-dependent PBE0, 6 runs (120 atoms): 279 to 596 s each on 16 vCPUs (AMD EPYC, Intel Xeon).", "melt and quench of the insulator on the channel with PET-MAD, 10 runs (302 atoms): 1,391 to 3,081 s each on 16 vCPUs (AMD EPYC, Intel Xeon).", "r²SCAN relaxation of the stack in our DFT code, 10 runs (392 atoms): 294 to 1,045 s each on 16 vCPUs (AMD EPYC, Intel Xeon)."]}